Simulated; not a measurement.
{"title": "On β-ZrF₄(100), one Zr atom takes 1 tfac in exchange for the surface's halide", "sort": "ligand exchange", "process": "A model of a step in thermal atomic layer etching. Materials and reagents are varied systematically, so this pair needn't be a known or workable etch.", "surface": "β-ZrF₄(100). The reacting atom is one of the top Zr atoms, chosen for its low coordination. It starts with 6 F as neighbours, of which 1 F is terminal.", "notation": "Each energy is that of its equation's right side less the left, so it's negative where energy is released. What isn't in square brackets is a gas. tfac is trifluoroacetylacetonate.", "series": [{"series": "On fluorides and fluorinated surfaces, a metal atom takes 1 tfac in exchange for the surface's halide", "what_changes": "the surface", "here": "β-ZrF₄(100)"}, {"series": "On β-ZrF₄(100), one Zr atom takes 1 of an anionic ligand in exchange for the surface's halide", "what_changes": "the ligand", "here": "tfac"}, {"series": "On β-ZrF₄(100), one Zr atom takes one tfac after another", "what_changes": "their number", "here": 1}], "method": {"slab": "The slab was cut from the crystal, at r²SCAN+rVV10's lattice, as a stoichiometric and nonpolar one whose ending the learned potential PET-MAD chose. Both its sides were relaxed in r²SCAN+rVV10 before its lowest atoms were held. For this record DFT relaxed all but the 54 held atoms of the slab's 160 (Zr₃₂F₁₂₈), in a periodic cell of 12.59 by 12.59 Å at 75° (1.54 nm²) that is 32.5 Å high.", "dft": "Plane-wave PAW DFT in our DFT code, with a cutoff of 570 eV (around which the plane waves fade out), the Γ point alone, Gaussian smearing of 0.02 eV and a dipole correction. Each gas is one molecule in a box, at the same cutoff. Structures were converged on r²SCAN+rVV10's own forces, to 0.03 eV/Å unless a doubt says otherwise, by our optimiser, in which a learned potential only chooses the next point. Each energy is then a single point with a search for lower electronic states, magnetic ones included. The values in HSE06-D3(BJ), rev-vdW-DF2, RPBE and ωB97M-V are such single points on r²SCAN+rVV10's structures, and not those methods' own minima or saddles. RPBE has no dispersion term, so can put a state that dispersion binds, as it does a large adsorbed molecule, far too high.", "search": "Each changed surface was searched with the potential PET-MAD-S 1.6, learned from r²SCAN without spin, with D3(BJ) added, in 144 to 480 relaxations from random starts, short hot dynamics, ligands placed anew and hops of anions. Only forms in which every ligand is whole and bonded to the reacting atom, and no other metal atom has moved by over 1.6 Å, were counted. Those counts include a deeper search, from new starts and with more moves of anions, for the surface without its Zr atom and 4 F. The vacancy was also searched without the limit on moves, which gained 0.1 eV at most. Molecules' shapes and spins were searched with the learned potential OrbMol-v2. DFT relaxed the lowest one or few of each, and its own lowest is given. A lower form may exist.", "crystal": "The bulk crystal is ZrF₄ in the space group C2/c, relaxed in r²SCAN+rVV10, with a 3×3×4 mesh of k-points."}, "known_errors": ["This sort missed our check against the temperatures at which chlorosilanes and TiCl₄ begin to etch fluoride powders, which tests only an order. Over 17 cases, the energy of an atom's whole removal from one flat face in r²SCAN+rVV10 put 28 of 38 like pairs (74%) in the measured order, where the mark was 75% and chance gives 50%. Those cases rest on seven slabs, and no other ligand or sort of surface was tested.", "A search with twice the effort and another seed led DFT to a form of one of the changed surfaces over 0.1 eV lower in 11 of 46 repeated cases (by up to 1.33 eV). Those repeats were made without any deeper search. On halides, slabs with 1.5 to 2.1 times the atoms changed 12 cases' energies by 0.076 eV on average (2.1% of their mean size), and by at most 0.22. VASP, on the same structures and where it found the same total moments, changed 26 cases' energies by 0.035 eV on average (1.3% of their mean size), and by at most 0.18. A finer k-mesh changed 24 cases' energies by 0.007 eV on average (0.2% of their mean size), and by at most 0.08.", "With two or more ligands on the atom, one search alone can miss a far lower form. ", "Molecules and crystals passed our check of the changes between like cases, against measured or tabulated enthalpies, which include the vibrations that these energies lack. r²SCAN+rVV10's mean errors, with their shares of the enthalpies' mean size, were 0.17 eV (5%) for 19 sublimations of halides, 0.10 eV (9%) for 13 gaseous dimers and adducts, 0.31 eV (33%) for 9 gas reactions that each exchange two to four F for Cl (half of it from InF₃ alone) and 0.33 eV (35%) for 4 reactions that form gaseous acetylacetonates. In the first two groups its values mostly lie above the enthalpies. On r²SCAN+rVV10's structures the four shares were 4, 8, 50 and 52% in HSE06-D3(BJ); 11, 10, 39 and 46% in rev-vdW-DF2; 43, 42, 41 and 53% in RPBE; 4, 5, 35 and 24% in ωB97M-V.", "Energies are electronic ones, extrapolated to no smearing, with no zero-point, thermal or entropy terms and no spin–orbit coupling. They hold for this slab and coverage, and the slab's size wasn't varied for this case.", "These are differences between minima. No barrier was calculated, nor any decomposition of the ligands, and each gas is the one written molecule, though some would condense or form larger ones."], "values": [{"quantity": "energy to take up the last ligand from its acid", "definition": "[the starting surface] + Htfac → [the surface with 1 tfac on its Zr atom and 1 F fewer] + HF", "eV": {"r²SCAN+rVV10": -0.85, "HSE06-D3(BJ)": -0.84, "rev-vdW-DF2": -0.61, "RPBE": 0.28, "ωB97M-V": -0.95}, "agreement": "The 4 methods with dispersion agree on the sign, and span 0.34 eV, or 40% of r²SCAN+rVV10's value. RPBE, without dispersion, has the opposite sign to r²SCAN+rVV10."}, {"quantity": "energy for the atom to leave with its ligands", "definition": "[the surface with 1 tfac on its Zr atom and 1 F fewer] → [the surface without its Zr atom and 4 F] + ZrF₃(tfac)", "eV": {"r²SCAN+rVV10": 4.18, "HSE06-D3(BJ)": 3.81, "rev-vdW-DF2": 3.17, "RPBE": 0.58, "ωB97M-V": 4.24}, "agreement": "The 4 methods with dispersion agree on the sign, and span 1.07 eV, or 26% of r²SCAN+rVV10's value. RPBE, without dispersion, has the same sign as r²SCAN+rVV10."}, {"quantity": "energy for the atom to leave as its plain halide", "definition": "[the starting surface] → [the surface without its Zr atom and 4 F] + ZrF₄", "eV": {"r²SCAN+rVV10": 3.45, "HSE06-D3(BJ)": 3.1, "rev-vdW-DF2": 2.56, "RPBE": 0.65, "ωB97M-V": 3.49}, "agreement": "The 4 methods with dispersion agree on the sign, and span 0.93 eV, or 27% of r²SCAN+rVV10's value. RPBE, without dispersion, has the same sign as r²SCAN+rVV10."}, {"quantity": "energy of the whole removal from this site", "definition": "[the starting surface] + Htfac → [the surface without its Zr atom and 4 F] + ZrF₃(tfac) + HF", "eV": {"r²SCAN+rVV10": 3.33, "HSE06-D3(BJ)": 2.97, "rev-vdW-DF2": 2.55, "RPBE": 0.86, "ωB97M-V": 3.29}, "agreement": "The 4 methods with dispersion agree on the sign, and span 0.78 eV, or 23% of r²SCAN+rVV10's value. RPBE, without dispersion, has the same sign as r²SCAN+rVV10."}, {"quantity": "energy of the whole removal from the bulk crystal", "definition": "[one Zr atom's share of the bulk crystal] + Htfac → ZrF₃(tfac) + HF", "eV": {"r²SCAN+rVV10": 2.47, "HSE06-D3(BJ)": 2.16, "rev-vdW-DF2": 1.88, "RPBE": 0.59, "ωB97M-V": 2.42}, "agreement": "The 4 methods with dispersion agree on the sign, and span 0.59 eV, or 24% of r²SCAN+rVV10's value. RPBE, without dispersion, has the same sign as r²SCAN+rVV10."}], "states": {"about": "All of these are r²SCAN+rVV10's, unless a key names another method. An atom's number is its place in the cell, and a bonded neighbour is any atom within about 1.3 times the sum of the covalent radii. A slab's gap and edges are those of the whole thin slab at its k-points, surface states and underside included, so they aren't the material's own. Where a molecule has no bound empty level, its LUMO is a state of its box. The dipole is the whole cell's, and is positive where its positive end is on top. Numbers differ from state to state. Positions are those of the reacting atom, its ligands and their bonded neighbours, or of the atoms around a vacancy, with the vacuum along +z.", "each": [{"state": "the starting surface", "formula": "Zr₃₂F₁₂₈", "bonded_neighbours_Å": {"Zr25": "F143 1.87, F133 2.02, F110 2.03, F119 2.04, F124 2.05, F116 2.12"}, "bonds_that_tie_it_to_the_surface_Å": {"Zr25": [2.02, 2.03, 2.04, 2.05, 2.12]}, "bader_charges_e": {"Zr25": 2.88}, "gap_eV": {"r²SCAN+rVV10": 5.56, "HSE06-D3(BJ)": 7.06}, "band_edges_from_the_vacuum_eV": {"r²SCAN+rVV10": {"highest_filled": -10.82, "lowest_empty": -5.26}, "HSE06-D3(BJ)": {"highest_filled": -11.98, "lowest_empty": -4.92}}, "dipole_e_Å": 0.01, "positions_Å": "Zr25 15.18 11.83 17.91; F110 17.09 11.22 18.23; F116 15.98 12.85 16.23; F119 13.26 11.81 17.20; F124 15.23 10.32 16.52; F133 14.82 13.74 18.44; F143 14.66 11.03 19.52"}, {"state": "the surface with 1 tfac on its Zr atom and 1 F fewer", "formula": "Zr₃₂C₅H₄O₂F₁₃₀", "other_starts_relaxed_by_dft_lie_higher_by_eV": [0.0, 0.08, 0.22], "bonded_neighbours_Å": {"Zr25": "F119 2.05, F133 2.07, F110 2.07, F116 2.09, F124 2.12, O160 2.07, O169 2.09"}, "bonds_that_tie_it_to_the_surface_Å": {"Zr25": [2.05, 2.07, 2.07, 2.09, 2.12]}, "ligands'_bonds_to_metal_atoms_Å": ["tfac: O160–Zr25 2.07, O169–Zr25 2.09"], "rise_from_its_starting_place_Å": 0.03, "bader_charges_e": {"Zr25": 2.86, "O160": -1.2, "O169": -1.23, "sum over the ligands": -0.54}, "gap_eV": {"r²SCAN+rVV10": 3.37, "HSE06-D3(BJ)": 4.24}, "band_edges_from_the_vacuum_eV": {"r²SCAN+rVV10": {"highest_filled": -7.9, "lowest_empty": -4.53}, "HSE06-D3(BJ)": {"highest_filled": -8.42, "lowest_empty": -4.18}}, "dipole_e_Å": 0.63, "positions_Å": "Zr25 15.17 11.85 17.94; F110 17.08 11.07 18.10; F116 16.03 12.88 16.34; F119 13.24 11.65 17.27; F124 15.26 10.39 16.40; F133 14.35 13.73 18.16; O160 15.80 12.48 19.81; C161 16.23 11.79 20.80; C162 17.08 12.61 21.77; F163 17.53 11.87 22.79; F164 18.12 13.13 21.13; F165 16.35 13.61 22.28; C166 15.96 10.47 21.04; C167 15.10 9.72 20.21; C168 14.68 8.35 20.57; O169 14.63 10.20 19.11; H170 16.35 10.01 21.93; H171 13.60 8.24 20.42; H172 14.95 8.09 21.59; H173 15.17 7.65 19.89"}, {"state": "Htfac", "formula": "C₅H₅O₂F₃", "bonded_neighbours_Å": {"H1": "O11 1.02"}, "bader_charges_e": {"H1": 0.65, "O11": -1.19}}, {"state": "HF", "formula": "HF", "bonded_neighbours_Å": {"H1": "F2 0.92"}, "bader_charges_e": {"H1": 0.72, "F2": -0.72}}, {"state": "the surface without its Zr atom and 4 F", "formula": "Zr₃₁F₁₂₄", "other_starts_relaxed_by_dft_lie_higher_by_eV": [0.0, 0.06, 0.11, 0.2], "bonded_neighbours_Å": {"F121": "Zr27 1.91", "F129": "Zr24 1.89", "F109": "Zr21 1.89", "Zr24": "F139 1.89, F129 1.89, F114 2.02, F115 2.12, F140 2.15, F120 2.17", "Zr21": "F109 1.89, F137 1.89, F138 2.05, F110 2.08, F112 2.13, F124 2.15", "Zr23": "F144 1.86, F111 2.04, F113 2.07, F116 2.07, F132 2.08, F123 2.09", "Zr26": "F89 2.03, F69 2.04, F120 2.05, F91 2.05, F67 2.09, F131 2.10, F128 2.11", "F116": "Zr23 2.07, Zr7 2.21"}, "gap_eV": {"r²SCAN+rVV10": 5.34, "HSE06-D3(BJ)": 6.87}, "dipole_e_Å": -0.05, "positions_Å": "Zr21 18.72 9.60 18.00; Zr23 11.12 11.19 16.97; Zr24 13.94 15.61 17.89; Zr26 16.74 14.57 15.05; F109 17.22 10.01 19.06; F116 12.07 10.85 15.17; F121 15.20 10.43 16.27; F129 13.27 13.93 18.42"}, {"state": "ZrF₃(tfac)", "formula": "ZrC₅H₄O₂F₆", "other_starts_relaxed_by_dft_lie_higher_by_eV": [0.01], "bonded_neighbours_Å": {"Zr1": "F4 1.90, F2 1.90, F3 1.91, O5 2.12, O14 2.17"}, "bader_charges_e": {"Zr1": 2.76, "F2": -0.69, "F3": -0.7, "F4": -0.69, "O5": -1.23, "O14": -1.25}, "homo_lumo_gap_eV": {"r²SCAN+rVV10": 3.74, "HSE06-D3(BJ)": 4.58}, "positions_Å": "Zr1 10.60 7.42 9.93; F2 12.07 6.48 9.18; F3 9.49 5.96 10.47; F4 10.97 8.23 11.62; O5 8.94 8.03 8.75; C6 8.71 8.99 7.95; C7 7.30 8.94 7.36; F8 7.13 7.79 6.69; F9 6.39 8.99 8.33; F10 7.06 9.95 6.51; C11 9.56 10.02 7.60; C12 10.87 10.09 8.14; C13 11.78 11.20 7.76; O14 11.31 9.23 8.95; H15 9.23 10.77 6.91; H16 12.74 10.79 7.43; H17 12.00 11.79 8.66; H18 11.37 11.85 7.00"}, {"state": "ZrF₄", "formula": "ZrF₄", "bonded_neighbours_Å": {"Zr1": "F5 1.90, F3 1.90, F2 1.90, F4 1.90"}, "bader_charges_e": {"Zr1": 2.75, "F5": -0.69}}]}, "run_times": ["r²SCAN+rVV10 relaxation in our DFT code, with the learned potential PET-MAD choosing the steps, 15 runs (155 to 173 atoms): 52 to 298 s each on 16 vCPUs (AMD EPYC, Intel Xeon).", "r²SCAN+rVV10 single point in our DFT code, with a search for lower electronic states, 15 runs (155 to 173 atoms): 105 to 1,188 s each on 16 vCPUs (AMD EPYC, Intel Xeon).", "search for low forms with the learned potential PET-MAD and D3(BJ), 3 runs (155 to 173 atoms): 2,139 to 3,396 s each on 16 vCPUs (Intel Xeon).", "search for low forms with the learned potential PET-MAD and D3(BJ), 3 runs (155 to 160 atoms): 2,904 to 3,748 s each on 32 vCPUs (AMD EPYC).", "rev-vdW-DF2 single point in our DFT code, with a search for lower electronic states, 4 runs (155 to 173 atoms): 51 to 424 s each on 16 vCPUs (AMD EPYC, Intel Xeon).", "RPBE single point in our DFT code, with a search for lower electronic states, 4 runs (155 to 173 atoms): 42 to 122 s each on 16 vCPUs (AMD EPYC, Intel Xeon).", "HSE06-D3(BJ) single point in our DFT code, with a search for lower electronic states, 2 runs (155 to 160 atoms): 21 to 23 s each on one H200.", "ωB97M-V single point in our DFT code, with a search for lower electronic states (160 atoms): 59 s on one H200.", "HSE06-D3(BJ) single point in our DFT code, with a search for lower electronic states, 2 runs (155 to 173 atoms): 22 to 31 s each on one H100.", "ωB97M-V single point in our DFT code, with a search for lower electronic states, 3 runs (155 to 173 atoms): 62 to 79 s each on one H100.", "search for a molecule's low forms with the learned potential OrbMol-v2, 4 runs (2 to 18 atoms): 13 to 135 s each on 8 vCPUs (AMD EPYC, Intel Xeon).", "r²SCAN+rVV10 relaxation of a molecule in our DFT code, with the learned potential OrbMol-v2 choosing the steps, 5 runs (2 to 18 atoms): 12 to 62 s each on 16 vCPUs (AMD EPYC).", "r²SCAN+rVV10 single point of a molecule in our DFT code, with a search for lower electronic states, 3 runs (15 to 18 atoms): 43 to 126 s each on 16 vCPUs (AMD EPYC, AMD EPYC 9755, Intel Xeon).", "rev-vdW-DF2 single point of a molecule in our DFT code, with a search for lower electronic states, 2 runs (15 to 18 atoms): 20 to 31 s each on 16 vCPUs (AMD EPYC).", "RPBE single point of a molecule in our DFT code, with a search for lower electronic states, 2 runs (15 to 18 atoms): 10 to 27 s each on 16 vCPUs (AMD EPYC, Intel Xeon 6975P-C).", "HSE06-D3(BJ) single point of a molecule in our DFT code, with a search for lower electronic states, 2 runs (5 to 15 atoms): 12 to 19 s each on one H200.", "ωB97M-V single point of a molecule in our DFT code, with a search for lower electronic states, 2 runs (5 to 15 atoms): 14 to 22 s each on one H200.", "r²SCAN+rVV10 single point of a molecule in our DFT code, with a search for lower electronic states, 2 runs (2 to 5 atoms): 32 to 44 s each on 8 vCPUs (AMD EPYC).", "rev-vdW-DF2 single point of a molecule in our DFT code, with a search for lower electronic states, 2 runs (2 to 5 atoms): 18 to 20 s each on 8 vCPUs (AMD EPYC).", "RPBE single point of a molecule in our DFT code, with a search for lower electronic states, 2 runs (2 to 5 atoms): 9 to 12 s each on 8 vCPUs (AMD EPYC).", "HSE06-D3(BJ) single point of a molecule in our DFT code, with a search for lower electronic states (2 atoms): 19 s on 8 vCPUs (AMD EPYC).", "ωB97M-V single point of a molecule in our DFT code, with a search for lower electronic states (2 atoms): 66 s on 8 vCPUs (AMD EPYC).", "HSE06-D3(BJ) single point of a molecule in our DFT code, with a search for lower electronic states (18 atoms): 11 s on one H100.", "ωB97M-V single point of a molecule in our DFT code, with a search for lower electronic states (18 atoms): 22 s on one H100.", "r²SCAN+rVV10 single point of the bulk crystal in our DFT code, with a search for lower electronic states (30 atoms): 18 s on 16 vCPUs (AMD EPYC).", "rev-vdW-DF2 single point of the bulk crystal in our DFT code, with a search for lower electronic states (30 atoms): 11 s on 16 vCPUs (AMD EPYC).", "RPBE single point of the bulk crystal in our DFT code, with a search for lower electronic states (30 atoms): 10 s on 16 vCPUs (AMD EPYC).", "HSE06-D3(BJ) single point of the bulk crystal in our DFT code, with a search for lower electronic states (30 atoms): 23 s on one H200.", "ωB97M-V single point of the bulk crystal in our DFT code, with a search for lower electronic states (30 atoms): 36 s on one H200."]}